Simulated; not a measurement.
{"formula": "Sr2Ca2Cu3GaO9", "space_group": "Ima2", "property": "orbital make-up of the electronic states", "method": {"name": "r²SCAN, with Löwdin's projections of the states", "program": "our DFT code", "known_error": "In our tests on 61 crystals, our DFT code and VASP agreed within 0.05 eV on a centre and 1 point on a share nine times in ten, but another choice of orbitals often changes a share by 10 to 60% of itself, and typically moves a centre by 0.1 eV, or by 0.3 for an early metal's d and 0.7 for a metal's p."}, "notes": ["Our DFT code projects the states on free atoms' orbitals, made orthogonal by Löwdin's method, and our own script averages over energy, so counts and shares are approximate.", "A shell's centre is the mean energy of the middle 80% of its filled states, over all its element's atoms, and its marks are the means around their 10% and 90% points. Its count includes its share of the bonds, so a formally empty shell has one too.", "What a shell has below the lowest energy that is counted, as in the 2s bands of N, O and F, is left out, so its count can be short.", "Energies are from the Fermi level, and states are counted down to −12 eV, or −17 for Ga 4s. A shell may have gaps between its marks, so its centre is a mean and needn't be a level. Weight in a distant band can pull a mark far out, and the centre too.", "Densities of states are of both spins, and are converged to about 5%, except beside narrow peaks and in dips. Those at the Fermi level are averaged over about 0.1 eV, so beside a steep edge they take in its tail.", "The rest of the states lies in shells that aren't named, such as most elements' outer s, or in no orbital, as between the atoms. Most metals' empty p shells aren't projected on, so their neighbours' counts and shares take in part of that weight.", "The empty d shells of Sr and Ca are projected on for the shares, and not for the counts.", "The d shells of Sr and Ca are wide enough to take in part of the neighbours' states, so their weight at the Fermi level can be too high.", "The remaining notes are on the crystal's structure and ground state.", "Without a U, r²SCAN can turn an insulating oxide or halide with moments into a metal.", "r²SCAN can give a metal moments that are too large, or that the real one lacks, and can choose the wrong order."], "caution": "The crystal's structure or ground state is in some doubt; see the notes after the results.", "values": {"filled_shells": {"Cu 3d": {"electrons_per_atom": 9.2, "centre_eV": -2.81, "lower_mark_eV": -5.0, "upper_mark_eV": -0.9}, "Ga 4s": {"electrons_per_atom": 0.5, "centre_eV": -5.43, "lower_mark_eV": -7.2, "upper_mark_eV": -3.5}, "Ga 4p": {"electrons_per_atom": 0.8, "centre_eV": -3.09, "lower_mark_eV": -4.3, "upper_mark_eV": -1.5}, "O 2p": {"electrons_per_atom": 5.2, "centre_eV": -2.57, "lower_mark_eV": -5.3, "upper_mark_eV": -0.8}}, "states_at_the_fermi_level_per_eV_per_atom": 0.16, "mean_states_per_eV_per_atom_in_ranges_from_the_fermi_level": {"−1.5 to 0 eV": 0.98, "−0.3 to 0 eV": 0.17, "0 to 0.3 eV": 0.15, "0 to 1.5 eV": 0.11}, "shares_at_the_fermi_level_percent": {"O 2p": 45, "Cu 3d": 44, "the rest": 10}, "states_at_the_fermi_level_per_eV_per_atom_of_its_element": {"Sr 4d": 0.006, "Ca 3d": 0.005, "Cu 3d": 0.42, "Ga 4s": 0.002, "Ga 4p": 0.004, "O 2p": 0.14}}, "structure": {"cell": {"a": 29.497, "b": 5.39, "c": 5.332}, "sites": [["Sr", "8c", 0.172, 0.0117, 0], ["Ca", "8c", 0.0556, 0.5011, 0.4988], ["Cu", "4a", 0, 0, 0.4989], ["Cu", "8c", 0.1117, 0.5001, 0.9982], ["Ga", "4b", 0.25, 0.5707, 0.0448], ["O", "4b", 0.25, 0.6112, 0.3973], ["O", "8c", 0.0005, 0.75, 0.2489], ["O", "8c", 0.105, 0.2487, 0.7493], ["O", "8c", 0.1072, 0.75, 0.7481], ["O", "8c", 0.192, 0.0362, 0.4802]], "relaxed_in": "r²SCAN", "starting_structure": "a calculated one from the Materials Project"}, "ground_state": {"method": "r²SCAN", "program": "our DFT code", "energy_above_hull_meV_per_atom": 15, "magnetic_order": "antiferromagnetic", "kind_of_order_is_decided_in_this_method": false}, "notes_on_the_results": {"notes": ["Within 1.5 eV of the Fermi level the density of states, per eV and atom and averaged over about 0.1 eV, is highest (1.69) at −1.20 eV. It stays above half of that from −1.63 to −0.58 eV, which reaches beyond those 1.5 eV. Within 1.5 eV of the Fermi level it is lowest (0.074) at +0.85 eV.", "The remaining notes are on the crystal's structure and ground state.", "The magnetic order is undecided, since the lowest states are too close to rank with confidence."]}, "run_times": {"this_property": ["Our DFT code, r²SCAN single point with density of states, 2 runs (34 atoms, 7×7×7 k-mesh, 13×13×13 k-mesh for the density of states, spin-polarised): 52 to 71 min each on 16 vCPUs (Intel Xeon).", "Of these, the runs added for the analysis of the shells (methods run: r²SCAN) used 19 vCPU-hours.", "Of these, the runs added for the analysis of the Fermi level (methods run: r²SCAN) used 14 vCPU-hours.", "A calculation may also rest on runs that weren't added for it."]}}